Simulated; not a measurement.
{"formula": "SrSn2P2", "space_group": "P-3m1", "property": "Bader charges", "method": {"name": "r²SCAN+rVV10, with Bader's analysis of the density", "program": "our DFT code", "known_error": "In our tests on over 100 crystals, our DFT code's and VASP's mean charges of an element differed by 0.01 e in the median, and by about 0.3 e at most, in perchlorates, where our DFT code's match a calculation with all the electrons."}, "notes": ["A Bader charge is not an oxidation state: in a salt it's usually smaller, and in an alloy it also counts how the atoms share the space.", "Our own script averages the atoms' charges, and gives any maximum of the density on a bond between two like atoms of a non-metal or metalloid to those atoms.", "Electrons between the atoms, as in an electride, count as an atom's unless the density has a maximum there.", "The values leave out spin–orbit coupling."], "caution": "The crystal's structure or ground state is in some doubt; see the notes after the results.", "structure": {"cell": {"a": 4.019, "c": 9.739}, "sites": [["Sr", "1a", 0, 0, 0], ["Sn", "2d", "1/3", "2/3", 0.3437], ["P", "2d", "1/3", "2/3", 0.7975]], "relaxed_in": "r²SCAN+rVV10", "starting_structure": "a calculated one from the Open Quantum Materials Database"}, "values": {"mean_charges_e": {"Sr": 1.4, "Sn": 0.64, "P": -1.34}, "mean_basin_volumes_Å3": {"Sr": 18.9, "Sn": 28.9, "P": 29.8}}, "ground_state": {"method": "r²SCAN+rVV10", "program": "our DFT code", "energy_above_hull_meV_per_atom": 38, "magnetic_order": "none"}, "notes_on_the_results": {"notes": ["The remaining notes are on the crystal's structure and ground state.", "The crystal lies 38 meV per atom above another structure of this formula, one built by analogy with a form of SrSn₂As₂, in space group R-3m.", "The ground state's bands, in r²SCAN+rVV10, touch or overlap only slightly, and that functional can close a real gap."]}, "run_times": {"this_property": ["Our DFT code, r²SCAN+rVV10 single point with Bader charges (5 atoms, 735 k-points): 10 s on 4 vCPUs (AMD EPYC)."]}}